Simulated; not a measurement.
{"material": "amorphous SiO₂/largely crystalline HfO₂ with an oxide layer of 75% Tb and 25% Sc", "family": "dipole layers between amorphous silica and largely crystalline hafnia", "design": {"dopant": "Sc", "codopant": "Tb", "share": 75}, "added_cations_1e14_per_cm2": {"Sc": 1.81, "Tb": 5.44}, "method": "Learned potentials made this structure. NEP89 quenched the two films, and PET-MAD relaxed them, and then, with every mass set to 25 u, melted the middle of the stack at 5000 K, held it at 3200 K for 4.5 ps, cooled it to 1400 K in 9 ps and then to 100 K, and relaxed it. r²SCAN in our DFT code at 500 eV (PAW, Γ point, dipole correction) then relaxed it for up to 12 steps, towards 0.12 eV/Å. Atoms tagged 0 stayed where the potentials put them, and those tagged 2 moved as one body. The undoped stacks' and crystalline oxides' values were calculated beforehand in our DFT code, with the same PAW files. A threshold shift is the vacuum step of a blank, which is the same stack with a layer of HfO₂, less this stack's. The learned potential is poor for open 4f shells, so it melted Y in place of Tb, and only the DFT relaxation tells the two apart. There Tb is trivalent, with its 4f electrons held in the core, so their levels are left out of the gap.", "check_against_measurements": "This method missed its check: for six elements, differences between mean shifts were 0.32 V off, where 0.25 was allowed and predicting no change gives 0.44. That supports a large change's direction, and not its size. The other quantities are unchecked. Measured with Sc alone, in other stacks: −0.05 V for a whole film of its oxide, with fixed charge taken out (Adachi et al., ECS Transactions 11(4), 157, 2007). No measured shift was compared for Tb.", "limits": "There is no silicon channel, gate metal or fixed charge, and the layer was put at the interface by hand. The potentials have no explicit long-range electrostatics. PET-MAD's energies favour large dipoles more than r²SCAN's do, so it probably exaggerates differences between layers. The slab's free faces can set its gap. The melt's height is fixed by an assumed volume for each oxide, which the added thickness mostly repeats.", "note": "This is one small glass. Its step scatters from glass to glass by 0.6 to 1.2 V, depending on the layer, so only the mean of many is a prediction. A state's shares are as our DFT code divides it among the atoms, and another division would give other shares.", "caution": "Some of these results are doubtful; see the notes after them.", "zero_of_the_shifts": "The blank only adds HfO₂ to HfO₂, which should shift nothing, yet its vacuum step lies 0.26 ± 0.05 V from that of the stack with no layer, for an unknown cause. So the zero of these shifts is unsure by about that much, and those from the blank were mostly more negative than the measured ones. This layer's mean shift is negative from the blank and positive from the stack with no layer, so the calculation doesn't show which way it moves a threshold.", "threshold_shift_of_all_cells_V": {"mean": -0.254, "standard_error": 0.078, "cells": 127, "mean_from_the_stack_with_no_layer": 0.014}, "r2SCAN": {"vacuum_step_hafnia_less_silica_eV": -0.807, "slab_gap_eV": 4.371, "highest_filled_state_shares": {"O": 0.95, "Si": 0.01, "Hf": 0.03, "Sc": 0.01, "Tb": 0.01}, "lowest_empty_state_shares": {"O": 0.4, "Si": 0.0, "Hf": 0.58, "Sc": 0.01, "Tb": 0.01}, "threshold_shift_V": -0.81, "largest_force_left_eV_per_angstrom": 0.06, "dopants": {"Sc": {"effective_coordination_number": 4.65, "oxygen_bond_angstrom": 2.093, "share_of_its_oxygens_on_Si": 0.2, "share_of_its_oxygens_on_Hf": 0.8}, "Tb": {"effective_coordination_number": 4.93, "oxygen_bond_angstrom": 2.27, "share_of_its_oxygens_on_Si": 0.43, "share_of_its_oxygens_on_Hf": 0.71}}, "Si_O_Si_bridges": 39, "oxygens_on_one_Si": 18, "O_O_bonds": 0}, "structure_from_the_learned_potentials": {"cell_angstrom": [10.5, 10.5, 29.0], "elements": "O O O O Si O Si O O O O O Si O O Si Si Si O Si Si O O O Si O Si O O Si O O O Si O O O O O Si Si O O Si O O O O O Si Si O O O O O O Si Si O Si O O O Si Si O O Si O O Si O O Hf Hf O O O O O O O O O Hf Hf O Hf O Hf Hf Hf Hf O O Hf O Hf O O O O O O O O Hf Hf O Hf Hf Hf O O O Hf O O O O O O Hf O Hf O O O O O O Hf Hf O O O Hf O O O O Hf Hf Sc O O O Sc O Tb O Tb O Tb O Tb O O O O O Tb Tb", "tags": "10110000110111101011100100001110110111110001000101110100000011100101001011211212112221121211122221221211121222221122222121121111121221211112221211111111111111111111", "positions_angstrom": [[4.676, 7.856, 10.126], [8.443, 6.073, 7.734], [8.161, 8.61, 16.967], [5.51, 9.915, 11.776], [9.724, 2.888, 8.215], [2.887, 0.908, 7.92], [4.263, 3.494, 6.887], [10.034, 6.24, 5.724], [0.954, 9.487, 9.854], [2.991, 0.45, 18.518], [4.219, 4.968, 6.221], [9.45, 6.606, 10.294], [3.556, 1.73, 9.168], [3.821, 5.34, 10.684], [2.948, 6.622, 13.391], [7.697, 0.242, 5.745], [3.305, 1.918, 17.787], [8.454, 5.959, 6.101], [7.606, 1.104, 11.364], [3.255, 5.455, 14.485], [8.01, 6.433, 11.154], [3.634, 6.554, 8.082], [2.22, 6.694, 5.918], [10.43, 0.78, 11.342], [1.938, 1.7, 6.833], [7.77, 4.581, 5.51], [6.352, 8.117, 6.004], [4.83, 7.526, 5.86], [7.586, 5.211, 10.115], [5.906, 0.956, 11.284], [0.105, 7.015, 12.755], [3.028, 2.708, 6.131], [8.914, 8.876, 8.964], [8.929, 5.518, 9.156], [8.655, 2.882, 7.028], [9.148, 2.051, 9.48], [6.706, 0.389, 15.185], [7.046, 7.716, 11.182], [2.391, 1.468, 10.333], [9.148, 1.744, 11.07], [7.491, 9.409, 8.388], [9.236, 10.458, 5.301], [0.541, 7.594, 7.819], [1.392, 0.157, 10.917], [6.641, 9.567, 5.272], [3.904, 3.24, 8.48], [10.012, 4.357, 8.85], [6.534, 9.76, 9.621], [6.643, 8.289, 7.587], [3.625, 6.646, 9.717], [9.494, 6.304, 13.645], [2.163, 10.03, 12.156], [7.672, 0.173, 7.379], [9.986, 6.75, 18.101], [0.144, 10.117, 7.586], [0.609, 8.67, 5.418], [5.844, 3.1, 6.716], [0.024, 8.908, 8.667], [0.727, 7.261, 6.218], [7.322, 1.73, 5.193], [8.049, 7.304, 16.06], [1.195, 10.072, 15.463], [2.156, 7.165, 10.164], [1.306, 0.767, 5.661], [0.179, 10.134, 5.956], [5.876, 8.721, 10.702], [0.671, 2.4, 7.634], [3.965, 6.011, 15.809], [3.73, 6.478, 6.485], [7.495, 7.1, 5.458], [4.967, 1.409, 9.975], [7.357, 3.101, 6.099], [1.864, 4.661, 14.861], [0.46, 1.831, 19.914], [7.373, 7.146, 23.379], [1.103, 3.731, 19.55], [2.065, 5.632, 19.193], [8.521, 1.897, 23.807], [4.677, 5.678, 20.045], [8.847, 3.648, 21.994], [10.066, 1.993, 14.68], [10.171, 9.046, 20.095], [3.271, 5.393, 23.805], [0.873, 3.644, 21.801], [0.834, 8.896, 23.76], [1.365, 10.449, 19.735], [0.589, 3.323, 13.523], [8.522, 8.895, 23.807], [8.731, 4.971, 18.508], [6.122, 3.649, 21.794], [5.936, 0.047, 19.687], [0.294, 1.106, 16.334], [0.766, 7.132, 19.58], [7.374, 3.647, 23.381], [3.277, 8.9, 23.804], [6.081, 8.898, 23.748], [4.713, 8.899, 22.274], [6.987, 3.052, 15.436], [9.965, 8.897, 22.285], [3.276, 1.897, 23.803], [4.996, 7.609, 17.953], [3.592, 3.647, 21.986], [7.401, 8.801, 19.599], [8.069, 5.771, 16.685], [2.116, 8.578, 19.219], [3.597, 7.147, 21.994], [3.851, 9.526, 15.7], [4.712, 1.899, 22.274], [7.376, 0.145, 23.38], [0.832, 1.898, 23.762], [9.964, 1.898, 22.286], [2.126, 3.645, 23.384], [6.935, 1.639, 17.02], [2.178, 1.905, 16.574], [8.846, 7.15, 21.989], [6.076, 5.398, 23.751], [2.126, 7.147, 23.385], [6.123, 7.145, 21.792], [0.875, 7.15, 21.8], [5.136, 4.814, 17.596], [3.596, 0.15, 21.987], [1.505, 4.394, 11.996], [4.867, 2.154, 17.395], [2.131, 0.146, 23.386], [4.408, 4.466, 13.852], [6.066, 7.288, 19.693], [0.045, 4.0, 17.803], [0.404, 10.229, 17.96], [5.996, 10.354, 17.664], [0.829, 5.401, 23.752], [2.012, 7.161, 16.957], [8.519, 5.4, 23.804], [4.71, 5.396, 22.276], [3.704, 6.141, 17.931], [6.08, 1.9, 23.748], [4.859, 8.918, 20.249], [10.13, 5.222, 20.163], [1.738, 6.351, 11.881], [7.542, 3.346, 18.17], [8.849, 0.147, 21.994], [0.875, 0.146, 21.805], [6.124, 0.146, 21.794], [8.808, 9.805, 18.508], [9.96, 5.4, 22.28], [5.801, 9.242, 16.067], [7.301, 5.676, 19.612], [2.882, 3.132, 18.806], [5.026, 1.777, 20.191], [2.349, 9.146, 17.049], [8.18, 6.042, 12.714], [0.454, 5.735, 16.33], [6.602, 7.355, 15.333], [2.77, 0.184, 14.098], [9.304, 2.857, 12.242], [6.003, 5.032, 15.682], [2.284, 2.235, 13.368], [3.696, 3.473, 12.064], [8.852, 0.847, 16.924], [5.498, 1.995, 12.462], [9.913, 4.894, 14.311], [7.74, 0.847, 19.211], [9.314, 7.244, 14.988], [5.691, 3.758, 19.414], [7.611, 1.843, 13.872]]}, "structure_after_r2SCAN": {"cell_angstrom": [10.5, 10.5, 29.0], "elements": "O O O O Si O Si O O O O O Si O O Si Si Si O Si Si O O O Si O Si O O Si O O O Si O O O O O Si Si O O Si O O O O O Si Si O O O O O O Si Si O Si O O O Si Si O O Si O O Si O O Hf Hf O O O O O O O O O Hf Hf O Hf O Hf Hf Hf Hf O O Hf O Hf O O O O O O O O Hf Hf O Hf Hf Hf O O O Hf O O O O O O Hf O Hf O O O O O O Hf Hf O O O Hf O O O O Hf Hf Sc O O O Sc O Tb O Tb O Tb O Tb O O O O O Tb Tb", "tags": "10110000110111101011100100001110110111110001000101110100000011100101001011211212112221121211122221221211121222221122222121121111121221211112221211111111111111111111", "positions_angstrom": [[4.58, 7.945, 10.136], [8.443, 6.073, 7.734], [7.574, 8.763, 16.873], [5.491, 9.985, 11.751], [9.724, 2.888, 8.215], [2.887, 0.908, 7.92], [4.263, 3.494, 6.887], [10.034, 6.24, 5.724], [0.893, 9.507, 9.891], [2.369, 0.599, 18.4], [4.219, 4.968, 6.221], [9.435, 6.552, 10.338], [3.498, 1.752, 9.168], [3.918, 5.334, 10.575], [2.5, 6.85, 13.204], [7.697, 0.242, 5.745], [2.721, 2.064, 17.696], [8.454, 5.959, 6.101], [7.49, 1.237, 11.357], [2.858, 5.76, 14.352], [7.894, 6.452, 11.103], [3.634, 6.554, 8.082], [2.22, 6.694, 5.918], [10.29, 0.833, 11.316], [1.938, 1.7, 6.833], [7.77, 4.581, 5.51], [6.352, 8.117, 6.004], [4.83, 7.526, 5.86], [7.526, 5.236, 10.046], [5.797, 1.047, 11.276], [-0.341, 7.332, 12.753], [3.028, 2.708, 6.131], [8.91, 8.852, 8.952], [8.91, 5.497, 9.153], [8.655, 2.882, 7.028], [9.076, 2.043, 9.422], [6.096, 0.498, 15.104], [7.014, 7.783, 11.041], [2.28, 1.535, 10.29], [9.036, 1.835, 11.028], [7.491, 9.409, 8.388], [9.236, 10.458, 5.301], [0.541, 7.594, 7.819], [1.272, 0.25, 10.915], [6.641, 9.567, 5.272], [3.904, 3.24, 8.48], [10.012, 4.357, 8.85], [6.505, 9.811, 9.573], [6.643, 8.289, 7.587], [3.6, 6.663, 9.723], [9.128, 6.504, 13.638], [2.018, 10.164, 12.183], [7.672, 0.173, 7.379], [9.407, 6.893, 17.959], [0.144, 10.117, 7.586], [0.609, 8.67, 5.418], [5.844, 3.1, 6.716], [0.024, 8.908, 8.667], [0.727, 7.261, 6.218], [7.322, 1.73, 5.193], [7.533, 7.461, 15.952], [0.616, 10.333, 15.358], [2.098, 7.14, 10.098], [1.306, 0.767, 5.661], [0.179, 10.134, 5.956], [5.814, 8.801, 10.658], [0.671, 2.4, 7.634], [3.569, 6.428, 15.619], [3.73, 6.478, 6.485], [7.495, 7.1, 5.458], [4.885, 1.378, 9.936], [7.357, 3.101, 6.099], [1.548, 4.884, 14.791], [-0.17, 1.982, 19.784], [6.762, 7.307, 23.232], [0.507, 3.863, 19.43], [1.396, 5.781, 18.81], [7.91, 2.057, 23.66], [4.054, 5.913, 19.833], [8.236, 3.808, 21.847], [9.668, 2.255, 14.547], [9.572, 9.201, 19.94], [2.66, 5.553, 23.657], [0.262, 3.804, 21.654], [0.223, 9.056, 23.612], [0.749, 10.6, 19.611], [0.301, 3.562, 13.408], [7.911, 9.055, 23.66], [8.129, 5.099, 18.356], [5.511, 3.809, 21.647], [5.328, 0.211, 19.553], [-0.28, 1.36, 16.243], [0.149, 7.278, 19.447], [6.762, 3.807, 23.233], [2.666, 9.06, 23.656], [5.47, 9.058, 23.601], [4.102, 9.059, 22.127], [6.465, 3.168, 15.303], [9.354, 9.057, 22.138], [2.665, 2.057, 23.656], [4.631, 7.754, 17.757], [2.982, 3.807, 21.839], [6.838, 9.014, 19.518], [7.502, 5.928, 16.575], [1.495, 8.723, 19.06], [2.986, 7.308, 21.847], [3.282, 9.719, 15.71], [4.101, 2.059, 22.126], [6.765, 0.306, 23.233], [0.221, 2.058, 23.615], [9.353, 2.058, 22.139], [1.515, 3.806, 23.237], [6.314, 1.773, 16.895], [1.665, 2.088, 16.43], [8.234, 7.31, 21.842], [5.465, 5.558, 23.604], [1.515, 7.307, 23.238], [5.512, 7.306, 21.645], [0.264, 7.31, 21.653], [4.358, 4.896, 17.376], [2.985, 0.31, 21.84], [1.225, 4.677, 11.902], [4.289, 2.281, 17.337], [1.52, 0.307, 23.238], [4.037, 4.754, 13.768], [5.54, 7.466, 19.563], [-0.575, 4.038, 17.693], [-0.222, 10.445, 17.839], [5.434, 10.471, 17.551], [0.218, 5.561, 23.605], [1.51, 7.39, 16.733], [7.908, 5.56, 23.656], [4.099, 5.557, 22.129], [3.179, 6.409, 17.742], [5.469, 2.06, 23.6], [4.266, 9.067, 20.088], [9.549, 5.38, 20.016], [1.229, 6.621, 11.756], [6.877, 3.545, 17.986], [8.238, 0.307, 21.847], [0.264, 0.306, 21.658], [5.513, 0.306, 21.647], [8.198, 10.002, 18.367], [9.349, 5.56, 22.132], [5.221, 9.292, 16.003], [6.714, 5.818, 19.467], [2.288, 3.242, 18.746], [4.407, 1.928, 20.059], [1.7, 9.356, 16.921], [7.887, 6.07, 12.666], [0.057, 5.812, 16.324], [6.137, 7.507, 15.147], [2.323, 0.469, 14.154], [9.246, 3.071, 12.028], [5.505, 5.181, 15.583], [1.965, 2.482, 13.255], [3.491, 3.673, 11.987], [8.257, 1.034, 16.688], [5.324, 2.112, 12.397], [9.626, 5.114, 14.278], [7.128, 1.066, 19.012], [8.85, 7.415, 14.966], [5.02, 3.921, 19.236], [7.268, 1.853, 13.909]]}, "notes_on_the_results": {"known_limit": "Where our DFT code holds a lanthanide's 4f shell in the core, it uses pslibrary's PAW files with an added f projector. That projector was set by agreement with VASP, so a repeat in VASP isn't wholly independent. "}, "run_times": ["melt and quench of 2 cells with the learned potential PET-MAD, 64 runs (164 atoms): 1,965 to 4,419 s each on 4 vCPUs (AMD EPYC, Intel Xeon).", "r²SCAN relaxation in our DFT code, 128 runs (164 atoms): 109 to 863 s each on 16 vCPUs (AMD EPYC, Intel Xeon).", "HSE06 single point in our DFT code, 4 runs (164 atoms): 542 to 845 s each on 16 vCPUs (AMD EPYC, Intel Xeon)."]}